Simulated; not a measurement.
{"formula": "LaNi4Ag", "space_group": "P-6m2", "property": "relaxed structure and formation energy", "method": {"name": "r²SCAN", "program": "dft", "known_error": "On magnetic metals in our tests, it missed measured formation enthalpies by 0.08 eV per atom and volumes by 2% on average. Its competing phases and elements may have used any of our builds. Put on one zero, their energies agreed within 0.13 meV per atom in nine of ten, but about one magnetic run in fifty ended in another state."}, "notes": ["A learned potential took the relaxation's first steps, and DFT finished it. No distortion of lower symmetry was looked for, except any that an order of spins or orbitals brings, so the crystal may be unstable against one.", "The hull is built from a list of measured and predicted phases of these elements, in the same method. Most of those were relaxed by a learned potential and then loosely by DFT, which in a few left the potential's cell as it was.", "In our tests the cohesive energies of 22 transition metals missed by 0.4 eV per atom on average, and a compound carries its elements' errors in proportion.", "The states at the Fermi level are averaged over about 0.1 eV.", "A label such as Ni1 counts that element's sites, in the structure's order.", "The formation energy is relative to double hcp La, ferromagnetic fcc Ni and fcc Ag.", "Our list of phases has no other structure of this formula, so none was compared."], "caution": "Some of these results are doubtful; see the notes after them.", "structure": {"cell": {"a": 5.138, "c": 4.048}, "sites": [["La", "1a", 0, 0, 0], ["Ni", "1c", "1/3", "2/3", 0], ["Ni", "3k", 0.4916, 0.5084, 0.5], ["Ag", "1e", "2/3", "1/3", 0]], "relaxed_in": "r²SCAN", "before_relaxation": {"source": "a guess, made by putting other elements into another crystal's structure, and relaxing or resizing it with learned potentials", "space_group": "P-6m2", "cell": {"a": 5.13, "c": 4.063}, "sites": [["La", "1a", 0, 0, 0], ["Ni", "1c", "1/3", "2/3", 0], ["Ni", "3k", 0.4908, 0.5092, 0.5], ["Ag", "1e", "2/3", "1/3", 0]]}}, "values": {"formation_energy_eV_per_atom": -0.11, "energy_above_hull_meV_per_atom": 117, "cohesive_energy_eV_per_atom": 4.35, "band_gap_eV": 0.0, "states_at_fermi_level_per_eV_per_atom": 0.85, "unenhanced_sommerfeld_coefficient_mJ_per_K2_per_mol_of_atoms": 2.01, "density_g_per_cm3": 8.64, "volume_Å3_per_atom": 15.42, "magnetic_order": "ferromagnetic", "kind_of_order_is_decided_in_this_method": true, "net_moment_μB_per_formula_unit": 1.13, "dimensions_of_bonding": 3, "is_polar": false, "nearest_neighbours_Å": {"Ni–Ni": 2.44, "Ni–Ag": 2.55, "La–Ag": 2.97}, "neighbours": {"La": "3 Ag at 2.97 Å and 15 Ni (3 at 2.97 and 12 at 3.27 Å)", "Ni1": "6 Ni at 2.47 Å, 3 La at 2.97 Å and 3 Ag at 2.97 Å", "Ni2": "6 Ni (2 at 2.44, 2 at 2.47 and 2 at 2.70 Å), 2 Ag at 2.55 Å and 4 La at 3.27 Å [icosahedron]", "Ag": "9 Ni (6 at 2.55 and 3 at 2.97 Å) and 3 La at 2.97 Å"}, "lowest_mixture_of_other_formulas": [{"formula": "LaNi5", "space_group": "P6/mmm", "share_of_atoms": 0.8, "formation_energy_eV_per_atom": -0.235, "structure_is_from": "the Materials Project"}, {"formula": "La14Ag51", "space_group": "P-6", "share_of_atoms": 0.155, "formation_energy_eV_per_atom": -0.253, "structure_is_from": "the Materials Project"}, {"formula": "Ag", "share_of_atoms": 0.045}], "energy_above_that_mixture_meV_per_atom": 117}, "notes_on_the_results": {"notes": ["The relaxed crystal is itself among the listed phases, one built by analogy with a form of LaNi₄Cu.", "DFT often gives a metal weak moments that the real one lacks, so this one's may not be real."]}, "run_times": {"relaxation_and_ground_state": ["The learned potential PET-OMat, first guess at the structure, which DFT may not use (6 atoms): 10 s on 4 vCPUs (AMD EPYC).", "r²SCAN single point, 7 runs (6 atoms): from 14 s (150 k-points, spin-polarised) to 42 s (1,200 k-points, spin-polarised) on 4 vCPUs (Intel Xeon), summing to 2.8 min.", "r²SCAN single point, 4 runs (12 atoms, spin-polarised): from 19 s (320 k-points, light settings) to 47 s (600 k-points) on 16 vCPUs (Intel Xeon), summing to 2.4 min.", "r²SCAN relaxation, 2 runs (spin-polarised): 18 s (6 atoms, 576 k-points, 5 steps) and 64 s (12 atoms, 210 k-points, 4 steps) on 16 vCPUs (Intel Xeon).", "r²SCAN single point (12 atoms, 384 k-points, spin-polarised, light settings): 10 min on 16 vCPUs (Intel Xeon).", "r²SCAN single point with band energies (6 atoms, 1,200 k-points, bands at 209 k-points, spin-polarised): 34 s on 16 vCPUs (Intel Xeon).", "Together these used 4.1 vCPU-hours."]}}